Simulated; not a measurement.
{"formula": "Rb2TiVS4", "space_group": "Fddd", "property": "refractive index and optical absorption", "method": {"name": "r²SCAN+rVV10 by independent particles, moved to HSE06's gap, without excitons, local fields, phonons or spin–orbit coupling", "program": "dft", "known_error": "We have no test on magnets, and in our tests on 54 other crystals with direct gaps over 1.2 eV, it missed the refractive index measured below the gap by 3% on average."}, "notes": ["HSE06 can open a false gap in a magnetic chalcogenide, pnictide or intermetallic compound of V, Cr, Fe, Co or Ni that is really a metal, or make a real gap far too wide: in one of our tests three times the measured one.", "The onsets share the error of HSE06's gap. In our tests on 44 magnetic insulators of 3d metals, HSE06 missed the measured gap, mostly an edge of absorption, by 0.7 eV on average, and was usually too wide.", "Coordinates of k are in the reciprocal axes of the conventional cell.", "The remaining notes are on the crystal's structure and ground state.", "Without a U, the gap in r²SCAN+rVV10 of a compound with moments on an open d shell can be several times too narrow.", "r²SCAN+rVV10 can choose the wrong magnetic order, or give one to a crystal that really has none."], "caution": "Some of these results are doubtful; see the notes after them.", "values": {"refractive_index_at_long_wavelengths": 2.15, "electronic_permittivity": 4.63, "refractive_index_at_589_nm": 2.31, "refractive_index_at_589_nm_by_polarisation": {"along a": 2.82, "along b": 1.99, "along c": 2.02}, "birefringence_at_long_wavelengths": 0.46, "birefringence_at_589_nm": 0.833, "abbe_number": null, "onset_of_direct_absorption_at_1_per_μm_eV": 1.86, "onset_above_band_gap_eV": 0.16, "onset_of_direct_absorption_at_10_per_μm_eV": 2.52, "direct_absorption_at_589_nm_per_μm": 3.2, "efficiency_of_an_ideal_solar_cell_0.5_μm_thick_by_direct_absorption_percent": 22.5}, "structure": {"origin_choice": 2, "cell": {"a": 5.863, "b": 13.231, "c": 23.28}, "sites": [["Rb", "16g", 0.125, 0.125, 0.4484], ["Ti", "8a", 0.125, 0.125, 0.125], ["V", "8b", 0.125, 0.125, 0.625], ["S", "32h", 0.125, 0.2779, 0.9275]], "relaxed_in": "r²SCAN+rVV10", "starting_structure": "a calculated one from the Alexandria database"}, "ground_state": {"method": "r²SCAN+rVV10", "program": "dft", "energy_above_hull_meV_per_atom": 90, "magnetic_order": "ferromagnetic", "kind_of_order_is_decided_in_this_method": false}, "notes_on_the_results": {"notes": ["Every transition is moved up by 1.28 eV, which makes the least direct gap 1.82 eV, as in HSE06. The band gap in HSE06 is 1.70 eV, and without a phonon or the flip of a spin nothing is absorbed between the two.", "The transition across r²SCAN+rVV10's least direct gap, at a point near k = (0.52, 0.01, 0.07), is weak: its Kane energy 2|p|²/m is 0.03 eV, as a mean over polarisations (0.00 along a, 0.00 along b and 0.09 along c). No transition at that point up to 3.0 eV higher has a mean Kane energy of 1 eV.", "Some polarisation reaches 1 per μm at 1.82 eV, and at 2.01 eV all of them do, a spread of 0.19 eV. By axis, it is first reached at 2.01 eV along a, 1.88 eV along b and 1.82 eV along c.", "Up to 9 eV, the mean ε₂, smoothed by 0.1 eV, has 6 peaks, of which the lowest in energy and the most prominent are 0.70 at 2.0 eV, 2.3 at 2.6 eV, 6.1 at 3.4 eV and 4.9 at 7.0 eV.", "Light of 589 nm lies above the direct gap, so the index there is the real part of a complex one, which we haven't tested and which can change fast with the wavelength. The mean index rises by 0.2442 from 656 to 486 nm, for an Abbe number of 5.4, which doesn't count, since the crystal absorbs at or near those wavelengths.", "Sunlight (AM1.5G) offers 22.4 mA/cm² above the band gap of 1.70 eV, of which a film 500 nm thick on a mirror, with no reflection at its front, absorbs 17.5 by direct transitions. With only the radiative loss of a perfect absorber with that gap, a film's efficiency would be 22.5%. That is as uncertain as the absorption near the edge.", "The shift exceeds the gap that it corrects, so the strength of the absorption near the edge is uncertain. Where that absorption is strong, the index is uncertain too, even at long wavelengths. In a magnet one shift for all transitions is crude, and those within an ion's own shell, which colour many such crystals, are missing.", "The remaining notes are on the crystal's structure and ground state.", "The magnetic order is undecided, since the lowest states are too close to rank with confidence.", "The gap depends on the order: in r²SCAN+rVV10 and on the same k-points, another state, with opposed spins and no net moment, has a gap that is 0.07 eV wider."]}, "run_times": {"this_property": ["HSE06 single point with band energies (16 atoms, 24 k-points, bands at 3 k-points, spin-polarised): 61 s on 16 vCPUs (Intel Xeon).", "r²SCAN+rVV10 single point with independent-particle optics (16 atoms, 120 k-points, 171 bands, k·p interpolation between the k-points, spin-polarised): 1.7 min on 16 vCPUs (Intel Xeon).", "r²SCAN+rVV10 single point with independent-particle optics (16 atoms, 120 k-points, 1 k-point for the optics, 45 empty bands, spin-polarised): 81 s on 16 vCPUs (Intel Xeon).", "Together these used 65 vCPU-minutes."]}}